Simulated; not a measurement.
{"formula": "RbPSe6", "space_group": "Pca2_1", "property": "relaxed structure and ground state", "method": {"name": "PBEsol", "program": "VASP 6.6.1", "in_general": "The crystal is relaxed with density functional theory in VASP, a plane-wave PAW code, using PBEsol, a GGA functional, with spin. DFT starts from a learned potential's guess (PET-MAD or PET-OMat) where that lies near the starting structure, and from the starting structure too where the guess goes far. A few collinear magnetic orders are tried wherever a moment survives, and the relaxation keeps the starting symmetry unless such an order lowers it. All this is at 0 K, for perfectly ordered crystals, without zero-point energy, spin–orbit coupling, a Hubbard U or long-range dispersion forces. VASP gives the energies, forces and stresses, and our own optimiser moves the atoms and the cell, with the stress corrected for the finite cutoff."}, "structure": {"cell": {"a": 11.87, "b": 6.769, "c": 11.206}, "sites": [["Rb", "4a", 0.1298, 0.1845, 0], ["P", "4a", 0.1693, 0.7725, 0.3133], ["Se", "4a", 0.0892, 0.6744, 0.1351], ["Se", "4a", 0.1001, 0.2634, 0.6879], ["Se", "4a", 0.1235, 0.0803, 0.3467], ["Se", "4a", 0.1294, 0.9344, 0.6049], ["Se", "4a", 0.1386, 0.5625, 0.4579], ["Se", "4a", 0.1431, 0.7407, 0.7848]], "relaxed_in": "PBEsol", "starting_structure": "a measured one from the Crystallography Open Database", "before_relaxation": {"space_group": "Pca2_1", "cell": {"a": 11.776, "b": 6.858, "c": 11.46}, "sites": [["Rb", "4a", 0.1322, 0.19, 0], ["P", "4a", 0.166, 0.7753, 0.3067], ["Se", "4a", 0.0851, 0.679, 0.1334], ["Se", "4a", 0.103, 0.256, 0.6888], ["Se", "4a", 0.126, 0.0779, 0.3351], ["Se", "4a", 0.1291, 0.9362, 0.6114], ["Se", "4a", 0.1344, 0.5654, 0.4426], ["Se", "4a", 0.1461, 0.7378, 0.7781]]}}, "values": {"volume_Å3_per_atom": 28.14, "density_g_per_cm3": 4.35, "formation_energy_eV_per_atom": -0.333, "band_gap_eV": 1.7, "least_direct_gap_eV": 1.76, "magnetic_order": "none"}, "measured": ["Measured at an unlisted temperature: a = 11.776 Å, b = 6.858 Å and c = 11.460 Å (Chung et al., Inorganic Chemistry, 2004; COD 4310931). The relaxed volume is 2.7% smaller. In the measured cell, the relaxed fractional coordinates put every atom within 0.14 Å of its measured place. One Se atom's nearest Se in the measured crystal lies at 2.35 Å, and in the relaxed one those two lie 2.41 Å apart. Either the calculation or the measurement may be at fault, since published coordinates are often much less sure than the cell."], "notes_on_the_results": {"notes": ["Relaxed RbPSe₆: space group Pca2_1, 32 atoms in the primitive cell, 28.14 Å³ per atom, 4.35 g/cm³", "Neighbours: Rb has 12 Se at 3.39 to 3.95 Å [3 more Se at 4.47 to 4.59 Å]. P has 4 Se (2 at 2.19, 1 at 2.26 and 1 at 2.31 Å). Se1 has 1 P at 2.31 Å, 1 Se at 2.36 Å (P–Se–Se 97°) and 2 Rb at 3.68 and 3.80 Å. Se2 and Se4 have 2 Se at 2.36 to 2.44 Å (101 to 102° apart) and 2 Rb at 3.39 to 3.87 Å. Se3 has 1 P at 2.19 Å and 3 Rb (1 at 3.47, 1 at 3.90 and 1 at 3.95 Å). Se5 has 1 P at 2.19 Å and 2 Rb at 3.65 and 3.79 Å. Se6 has 1 P at 2.26 Å, 1 Se at 2.41 Å (P–Se–Se 98°) and 1 Rb at 3.86 Å. The shortest Rb–P distance is 4.13 Å.", "Formation energy: −0.333 eV per atom, from bcc Rb (space group Im-3m), black P (space group Cmce; measured enthalpies usually start from red P or else from white P, which lies higher) and trigonal Se (space group P3_121).", "Magnetism: no moments survive from a start with parallel spins.", "Band gap (PBEsol): 1.70 eV, indirect, from a point near k = (0.5, 0.07, 0.44) to a point near k = (0.29, 0.21, 0). The least direct gap is 1.76 eV, at a point near k = (0.34, 0.14, 0.05). Here k is in the reciprocal axes of the conventional cell."]}, "run_times": {"this_calculation": ["The learned potential PET-MAD, first guess at the structure, which DFT may not use (32 atoms): 13 s on 4 vCPUs (AMD EPYC).", "VASP, PBEsol single point, 2 runs (32 atoms): 2.2 min (8 k-points, spin-polarised, light settings) and 2.2 min (24 k-points) on 32 vCPUs (AMD EPYC).", "The learned potential PET-OMat, finite-difference Hessian to precondition DFT's relaxation (32 atoms): 12 s on 4 vCPUs (AMD EPYC).", "VASP, PBEsol relaxation (32 atoms, 8 k-points, 7 steps): 9.4 min on 32 vCPUs (AMD EPYC).", "VASP, PBEsol single point with band energies (32 atoms, 12 k-points, bands at 179 k-points): 17 min on 32 vCPUs (AMD EPYC).", "Together these used 16 vCPU-hours."]}}